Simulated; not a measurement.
{"guest": "Pt", "face": "TiSi(210)", "about": "Pt in place of Si, from the face inwards. That bears on whether it gathers at the face of a growing film of TiSi, or is buried in it. The face was cut from the crystal with a = 6.52, b = 3.63, c = 4.99 Å, with Si and Ti outermost.", "method": "Plane-wave PAW DFT in VASP 6.6.1, with its usual datasets at 450 eV. rev-vdW-DF2 made the structures, from the proposals of the learned potential PET-MAD. RPBE, BEEF-vdW and r²SCAN+rVV10 are single points on those, with all lengths scaled to each one's own lattice. The face is an ideal one, in a small cell with no other defect, and energies are electronic unless they say otherwise. The slab is Ti40Si40, 10.6 Å thick with its lowest 24 atoms held, in a cell of 0.97 nm² by 24 Å. Its k-mesh is 2×2 shifted for structures and 3×4 shifted for energies, which are extrapolated from a Gaussian smearing of 0.2 eV, and have a dipole correction. The slab's runs have no spin, and each state was tested for a magnet from one start in rev-vdW-DF2. Against rev-vdW-DF2's, lengths are +1.0% in RPBE, +0.1% in BEEF-vdW, -0.2% in r²SCAN+rVV10. The guest is counted from solid Pt, and the atom that it replaces from solid Si, which needn't be in equilibrium with this compound.", "search": "One Si atom was replaced in each of 4 of its planes. At each site, PET-MAD relaxed 32 starts up to 1.5 Å off the site, and DFT the lowest one or two that stayed within 2.4 Å of it and left the other atoms on theirs. Any structure in which whole planes of the film had slid was set aside, even if lower, since these values are for the unfaulted film. The guest may be lower between the atoms, on top of the face, or where a neighbour has filled the site, none of which is sought here, and nor is any barrier.", "known_errors": ["Our check against measurements, mostly quoted ones, had only lone atoms in pure metals, with no halogen and only two on a lattice site. It added the interstitials' zero-point energies. For the deepest H's energy against the enthalpy of solution in the bulk, in 14 cases (H), rev-vdW-DF2 was off by a mean 0.11 eV (24% of their mean size), and by 21% in the changes between them, which met our mark. The first figure is 42% in RPBE, 52% in BEEF-vdW and 23% in r²SCAN+rVV10. For the face's state against the deepest, beside the enthalpy of segregation, in 15 cases (C, S, Si and H), rev-vdW-DF2 was off by a mean 0.29 eV (23% of their mean size), and by 56% in the changes between them, which missed our mark. The first figure is 25% in RPBE, 25% in BEEF-vdW and 30% in r²SCAN+rVV10. Those on a lattice site were off by 0.70 eV (50%) and 0.75 eV (79%), against measurements that we had marked beforehand as weak.", "In random samples, the differences between a case's states and tops moved by a mean 0.01 eV (1% of their mean size) and at most 0.10 eV, in 174 cases, with two more k-points each way in rev-vdW-DF2. Lone atoms' formation energies then moved by a mean 0.01 eV (1% of their mean size) and at most 0.14 eV, in 171 cases. The Bader charges' grid wasn't tested.", "Our DFT code, a second code with its own datasets, differed on the energies between states and tops by a mean 0.02 eV (1% of their mean size) and at most 0.14 eV, in 122 cases, and in r²SCAN+rVV10 by a mean 0.02 eV (1% of their mean size) and at most 0.15 eV, in 122 cases. It didn't repeat the formation energies.", "On lattice sites, a larger slab moved those differences in rev-vdW-DF2 by a mean 0.11 eV (13% of their mean size) and at most 0.53 eV, in 18 cases, and the formation energies by a mean 0.09 eV (5% of their mean size) and at most 0.59 eV, in 20 cases.", "Between the atoms, a larger slab moved those differences in rev-vdW-DF2 by a mean 0.08 eV (4% of their mean size) and at most 0.37 eV, in 9 cases, and the formation energies by a mean 0.05 eV (4% of their mean size) and at most 0.20 eV, in 9 cases.", "With three times the starts, on the same potential, 1 of 119 states and 1 of 15 tops were new or over 0.05 eV lower."], "sites": [{"site_under_the_outermost_atoms_Å": 0.0, "the_guest_lies": "in the site", "formation_energy_eV": {"rev-vdW-DF2": 0.58, "RPBE": 0.42, "BEEF-vdW": 0.51, "r²SCAN+rVV10": 0.69, "range": "0.27 eV, 49% of their mean size", "signs": "agree"}, "energy_over_that_at_5.0_Å_eV": {"rev-vdW-DF2": 0.1, "RPBE": 0.06, "BEEF-vdW": -0.15, "r²SCAN+rVV10": 0.27, "range": "0.42 eV, 290% of their mean size", "signs": "differ"}, "in_rev-vdW-DF2": {"move_off_the_site_Å": 0.1, "height_over_the_clean_face's_outermost_atoms_Å": 0.1, "nearest_neighbours_Å": {"Si": [2.46], "Ti": [2.56, 2.61, 2.66, 2.73, 2.8]}, "bader_charge_e": -1.48, "largest_move_of_a_film_atom_Å": 0.08, "it_and_its_neighbours_Å": "Pt 0.00 0.00 0.10; Si 0.96 2.12 -0.68; Ti -2.28 -1.07 -0.41; Ti 0.60 -2.37 -0.83; Ti 2.61 0.06 -0.43; Ti 0.07 0.11 -2.63; Ti -1.63 2.07 -0.86"}}, {"site_under_the_outermost_atoms_Å": 0.7, "the_guest_lies": "in the site", "formation_energy_eV": {"rev-vdW-DF2": 0.14, "RPBE": 0.05, "BEEF-vdW": 0.27, "r²SCAN+rVV10": 0.12, "range": "0.22 eV, 152% of their mean size", "signs": "agree"}, "energy_over_that_at_5.0_Å_eV": {"rev-vdW-DF2": -0.33, "RPBE": -0.31, "BEEF-vdW": -0.38, "r²SCAN+rVV10": -0.3, "range": "0.08 eV, 24% of their mean size", "signs": "agree"}, "in_rev-vdW-DF2": {"move_off_the_site_Å": 0.11, "height_over_the_clean_face's_outermost_atoms_Å": -0.76, "nearest_neighbours_Å": {"Si": [2.44, 2.49], "Ti": [2.48, 2.58, 2.62, 2.66, 2.71, 2.89]}, "bader_charge_e": -1.85, "largest_move_of_a_film_atom_Å": 0.08, "it_and_its_neighbours_Å": "Pt 0.00 0.00 -0.76; Si -2.27 0.47 0.02; Ti 1.62 -1.84 -0.39; Si 0.22 1.68 -2.58; Ti -1.54 -2.07 -0.78; Ti 2.31 1.23 -0.82; Ti -0.66 2.55 -0.41; Ti 0.89 -0.86 -3.17; Ti -2.10 0.48 -2.69"}}, {"site_under_the_outermost_atoms_Å": 3.4, "the_guest_lies": "in the site", "formation_energy_eV": {"rev-vdW-DF2": 0.42, "RPBE": 0.31, "BEEF-vdW": 0.62, "r²SCAN+rVV10": 0.35, "range": "0.31 eV, 73% of their mean size", "signs": "agree"}, "energy_over_that_at_5.0_Å_eV": {"rev-vdW-DF2": -0.06, "RPBE": -0.05, "BEEF-vdW": -0.04, "r²SCAN+rVV10": -0.07, "range": "0.03 eV, of values near zero", "signs": "agree"}, "in_rev-vdW-DF2": {"move_off_the_site_Å": 0.05, "height_over_the_clean_face's_outermost_atoms_Å": -3.32, "nearest_neighbours_Å": {"Si": [2.39, 2.41], "Ti": [2.56, 2.58, 2.63, 2.63, 2.64, 2.8, 2.82]}, "bader_charge_e": -2.06, "largest_move_of_a_film_atom_Å": 0.08, "it_and_its_neighbours_Å": "Pt 0.00 0.00 -3.32; Si -0.90 -2.07 -2.54; Si 1.55 -0.87 -4.95; Ti -0.02 -0.11 -0.76; Ti -0.58 2.42 -2.64; Ti -0.14 1.19 -5.65; Ti -2.62 -0.04 -3.10; Ti 2.40 1.08 -3.14; Ti 1.72 -2.10 -2.63; Ti -0.79 -2.00 -5.14"}}, {"site_under_the_outermost_atoms_Å": 5.0, "the_guest_lies": "in the site", "formation_energy_eV": {"rev-vdW-DF2": 0.48, "RPBE": 0.36, "BEEF-vdW": 0.65, "r²SCAN+rVV10": 0.42, "range": "0.29 eV, 61% of their mean size", "signs": "agree"}, "in_rev-vdW-DF2": {"move_off_the_site_Å": 0.09, "height_over_the_clean_face's_outermost_atoms_Å": -4.89, "nearest_neighbours_Å": {"Si": [2.4, 2.4], "Ti": [2.6, 2.61, 2.63, 2.65, 2.67, 2.77, 2.8]}, "bader_charge_e": -2.02, "largest_move_of_a_film_atom_Å": 0.11, "it_and_its_neighbours_Å": "Pt 0.00 0.00 -4.89; Si -0.21 -1.79 -3.31; Si 2.18 -0.54 -5.74; Ti -1.66 1.86 -5.61; Ti 1.56 2.08 -5.15; Ti -0.94 0.79 -2.56; Ti -2.31 -1.28 -5.11; Ti 0.11 -0.06 -7.56; Ti 2.04 -0.52 -3.08; Ti 0.64 -2.63 -5.60"}}], "run_times": ["rev-vdW-DF2 single points on a crystal at several volumes in VASP, 3 runs (1 to 8 atoms): 353 to 549 s each on 16 vCPUs (AMD EPYC, Intel Xeon).", "RPBE single points on a crystal at several volumes in VASP, 3 runs (1 to 8 atoms): 21 to 211 s each on 16 vCPUs (AMD EPYC, Intel Xeon).", "BEEF-vdW single points on a crystal at several volumes in VASP, 3 runs (1 to 8 atoms): 395 to 566 s each on 16 vCPUs (AMD EPYC, Intel Xeon).", "r²SCAN+rVV10 single points on a crystal at several volumes in VASP, 3 runs (1 to 8 atoms): 132 to 863 s each on 16 vCPUs (AMD EPYC).", "a search with the learned potential PET-MAD, 5 runs (80 atoms): 50 to 83 s each on 16 vCPUs (AMD EPYC).", "rev-vdW-DF2 relaxation of a slab in VASP, with the learned potential PET-MAD choosing the steps, 6 runs (80 atoms): 571 to 1,487 s each on 16 vCPUs (AMD EPYC, Intel Xeon).", "rev-vdW-DF2 single point on a slab in VASP, with Bader's charges by critic2, 5 runs (80 atoms): 1,159 to 4,116 s each on 16 vCPUs (AMD EPYC, Intel Xeon).", "RPBE, BEEF-vdW and r²SCAN+rVV10 single points on a slab in VASP, 5 runs (80 atoms): 5,669 to 8,223 s each on 16 vCPUs (AMD EPYC, Intel Xeon).", "rev-vdW-DF2 test for spin in VASP, 5 runs (80 atoms): 1,394 to 6,665 s each on 16 vCPUs (AMD EPYC, Intel Xeon)."]}